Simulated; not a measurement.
{"formula": "BaYAgSeS2", "space_group": "Cmcm", "property": "large polarons", "method": {"name": "r²SCAN+rVV10, by Fröhlich's model and Feynman's solution of it, from the band masses, the Born charges and the vibrations at Γ, with the response to a field in r²SCAN", "program": "dft", "known_error": "In our tests on six simple semiconductors and halides, the electrons' coupling lay within 20% of the value that follows from measurements in five (listed by Devreese, arXiv:cond-mat/0004497) and was half of it in CuCl (whose measured phonon we took from memory), and holes, edges of d or f bands and compounds of Pb, Bi or Po weren't tested."}, "notes": ["Spin–orbit coupling is left out. Where an edge is made of the levels of Se, other than s levels, it can change that carrier's mass severalfold, and the other values change with the mass.", "Masses are in electron masses, at the polar phonons' energy from each band edge, and α is the Fröhlich coupling. The model leaves out short-range forces, which can trap a carrier whatever its α.", "Here k is in the reciprocal vectors of the cell that is given.", "The remaining notes are on the crystal's structure and ground state.", "r²SCAN+rVV10 puts Cu's and Ag's filled d levels too high, so such a compound's gap is typically 0.6 to 1.1 eV too narrow, and can close."], "structure": {"cell": {"a": 4.138, "b": 13.875, "c": 10.542}, "sites": [["Ag", "4c", 0, 0.4679, 0.25], ["Ba", "4c", 0, 0.7575, 0.25], ["Y", "4a", 0, 0, 0], ["Se", "4c", 0, 0.0836, 0.25], ["S", "8f", 0, 0.3688, 0.0524]], "relaxed_in": "r²SCAN+rVV10", "starting_structure": "a calculated one from the Open Quantum Materials Database"}, "values": {"electron_frohlich_coupling": 2.25, "electron_polaron_binding_meV": 61, "electron_polaron_mass_m_e": 1.3, "hole_frohlich_coupling": 2.09, "hole_polaron_binding_meV": 56, "hole_polaron_mass_m_e": 1.1, "mean_longitudinal_polar_phonon_meV": 26}, "ground_state": {"method": "r²SCAN+rVV10", "program": "dft", "energy_above_hull_meV_per_atom": 40, "magnetic_order": "none"}, "notes_on_the_results": {"notes": ["ε∞ is 6.02 and ε₀ is 16.2, and 1/ε∞ − 1/ε₀, as a mean over directions, is 0.104. The longitudinal polar modes that screen most lie between 16 and 35 meV.", "Electrons, at the zone-boundary point k = (0, 1, 0): the conductivity mass is 0.78, and α uses ⟨√m⟩² = 0.85. Summed over the polar modes, α is 2.25, and with a mean phonon of 26 meV the length √(ħ/2mω) is 13.1 Å. The polaron is bound by 60.5 meV, and its mass is 1.3. By direction and band, the masses run from about 0.44 to 1.5 or more, so one mass stands for them only roughly.", "Holes, at Γ: the conductivity mass is 0.69, and α uses ⟨√m⟩² = 0.74. Summed over the polar modes, α is 2.09, and with a mean phonon of 26 meV the length √(ħ/2mω) is 14.1 Å. The polaron is bound by 56.1 meV, and its mass is 1.1. With the band's anisotropy, the coupling adds to the polaron's mass, to first order, as α = 2.55 would in a round band. By direction and band, the masses run from about 0.26 to 1.7 or more, so one mass stands for them only roughly.", "Each band within 0.12 eV of an edge is calculated out to 0.4 Å⁻¹ from it, and interpolated smoothly between the calculated directions. The conductivity mass is from the carriers' mean squared speed in those bands, by Boltzmann's weights. Their kT is set to two fifths of the phonons' energy, so that a parabolic band's current would be carried at that energy.", "For the coupling and the range of masses, a band is taken as a parabola in each direction, which understates α and the polaron's mass where it flattens further out. Where it doesn't reach the phonons' energy, the parabola is fitted where it comes nearest to that, and is rough. In the coupling, a split-off band counts by its Boltzmann factor at 300 K, or is left out if it's over 0.04 eV away and flat in some direction. A polaron's mass is the conductivity mass times the factor that Feynman's whole solution gives for the ellipsoid that best fits its band."]}, "run_times": {"this_property": ["r²SCAN+rVV10 finite-difference Γ-point phonons with their ground state (12 atoms, 81 k-points): 48 s on 16 vCPUs (AMD EPYC).", "r²SCAN DFPT permittivity and Born charges with their ground state (12 atoms, 81 k-points, further k-points of its own for the field's response): 36 s on 16 vCPUs (AMD EPYC).", "r²SCAN+rVV10 single point with band energies, 2 runs (12 atoms, 48 k-points, bands at 56 k-points): 10 to 11 s each on 16 vCPUs (Intel Xeon).", "Together these used 28 vCPU-minutes."]}}